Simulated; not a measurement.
{"formula": "KLiNp2Br8", "space_group": "P-1", "property": "effective masses", "method": {"name": "r²SCAN+rVV10 without spin–orbit coupling or phonons, as the bare bands' conductivity masses, averaged over each edge's carriers at 300 K", "program": "The DFT code and BoltzTraP2 26.3.1"}, "notes": ["A carrier's mass is the harmonic mean over directions.", "The distance to the next band is the least at one k-point, among the states within 0.1 eV of the edge.", "A density-of-states mass is that of one band with both spins which would hold as many carriers.", "The moments are held in their order, which a real crystal may have lost at 300 K. Another order, even of nearly the same energy, can halve or double a heavy mass.", "Values are capped at 50 mₑ. A heavier mass is only rough, and the interpolation's noise can make it far too light.", "In reality an actinide's 5f bands are much changed by spin–orbit coupling and by correlation, which are left out, so the figures for any edge that is made of them are only a rough guide.", "The remaining notes are on the crystal's structure and ground state.", "A partly filled 5f shell has several states in r²SCAN, and a calculation can end in one that is up to 0.1 eV per atom above the lowest, with another gap and another ranking of the magnetic orders.", "The ground state's moments on neptunium are the spins alone, without the orbital moments that spin–orbit coupling brings. The real moments on neptunium, and their order, may be quite different, or they may vanish.", "r²SCAN puts the filled 5f levels of neptunium too high and the empty ones too low, so the real gap may be much wider than r²SCAN's, as it was by 1.5 to 2 eV in our tests of three dioxides.", "With spin–orbit coupling a gap in r²SCAN+rVV10 is usually too narrow, so it needn't be nearer the real one than the gap without.", "r²SCAN+rVV10 can choose the wrong magnetic order, or give one to a crystal that really has none."], "caution": "Some of these results are doubtful; see the notes after them.", "structure": {"cell": {"a": 6.629, "b": 6.952, "c": 8.855, "alpha": 90.44, "beta": 91.1, "gamma": 93.57}, "sites": [["K", "1a", 0, 0, 0], ["Li", "1b", 0, 0, 0.5], ["Np", "2i", 0.4997, 0.4993, 0.2587], ["Br", "2i", 0.2423, 0.1588, 0.288], ["Br", "2i", 0.2489, 0.1542, 0.722], ["Br", "2i", 0.2563, 0.6548, 0.4977], ["Br", "2i", 0.2675, 0.6332, 0.9974]], "relaxed_in": "r²SCAN+rVV10", "starting_structure": "a calculated one from the Alexandria database"}, "values": {"electron_mass_mₑ": 27, "electron_masses_by_direction_mₑ": {"at 2° from c": 12, "at 6° from b": "over 50", "at 6° from the normal to the bc plane": "over 50"}, "electron_density_of_states_mass_mₑ": 12, "effective_density_of_conduction_states_at_300_K_per_cm3": 9.8e+20, "conduction_bottom_at": "Γ", "distance_to_the_next_conduction_band_of_its_spin_eV": 0.0, "distance_to_the_conduction_bottom_of_the_other_spin_eV": 0.82, "hole_mass_mₑ": 5.3, "hole_masses_by_direction_mₑ": {"at 7° from c": 2.2, "at 21° from the normal to the ac plane": 10, "at 19° from a": 39}, "hole_density_of_states_mass_mₑ": 3.6, "effective_density_of_valence_states_at_300_K_per_cm3": 1.7e+20, "valence_top_at": "Γ", "distance_to_the_next_valence_band_of_its_spin_eV": 0.03, "distance_to_the_valence_top_of_the_other_spin_eV": 1.87}, "ground_state": {"method": "r²SCAN+rVV10", "program": "dft", "energy_above_hull_meV_per_atom": 96, "magnetic_order": "ferromagnetic", "kind_of_order_is_decided_in_this_method": false}, "notes_on_the_results": {"notes": ["Electrons, whose edge lies at Γ: 12.3 mₑ at 2° from c, 63 at 6° from b and 84 at 6° from the normal to the bc plane, with a harmonic mean of 27.5. Their density-of-states mass, that of one band with both spins which would hold as many carriers as all their valleys do, is 11.5 mₑ. At the edge's own wavevector, the next band of its spin lies 0.08 eV higher. Among the states within 0.1 eV of the edge, that vertical distance falls to zero. The other spin's edge lies about 0.82 eV higher.", "The gap of these bands, 1.71 eV, is well under HSE06's, 3.18, so their edges may be other states than the real ones, or have other shapes.", "A check of the slopes at some points suggests that the interpolation makes the electrons about 11% too heavy.", "The remaining notes are on the crystal's structure and ground state.", "The magnetic order is undecided, since the lowest states are too close to rank with confidence.", "The gap depends on the order: in r²SCAN+rVV10 and on the same k-points, another state, with opposed spins and no net moment, has a gap that is 0.06 eV wider."], "on_the_method": {"known_error": "We have no test on magnets or on bands as narrow as its electrons' and holes', whose masses depend strongly on the functional, and whose real carriers often hop as small polarons."}}, "run_times": {"this_property": ["r²SCAN+rVV10 single point with band energies, 5 runs (12 atoms, 128 k-points, spin-polarised): from 5.1 min (bands at 71 k-points) to 19 min (bands at 320 k-points) on 16 vCPUs, summing to 61 min.", "BoltzTraP2, band interpolation and Boltzmann transport (12 atoms, 15 bands, 464 irreducible k-points): 10 s on 4 vCPUs (AMD EPYC).", "Together these used 16 vCPU-hours."]}}